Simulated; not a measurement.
{"formula": "ZrNiAl", "space_group": "P-62m", "property": "optical response and colour of a metal", "method": {"name": "r²SCAN", "program": "dft", "known_error": "In our tests on 21 metals, its reflectance near 633 nm missed the measured one by 4 percentage points in the median, but by 19 to 28 in copper, TiN and AuAl₂, and in an earlier test by 38 in VN."}, "notes": ["The spectrum is that of independent particles, without local fields or spin–orbit coupling. The free electrons' damping isn't calculated, but taken as 0.1 eV. The transitions between bands are smeared by 0.1 eV, and their lifetimes, which would smooth peaks and dips, are left out.", "A reflectance is a flat surface's at normal incidence, and the colour is that of its mirror reflection in daylight. They and ε are means over polarisations. The film is free-standing and has that mean ε, and the sunlight is AM1.5G. The sphere is far smaller than the wavelength, and a value for a range is a mean over photon energy.", "The lowest plasmon is taken as the first energy at which ε₁ rises through zero with an ε₂ under 2, or under 5 if that zero is sharp. The strongest peak of energy loss can lie far higher. Over 8 eV ε₁ often grazes zero, so the plasmon can be many eV wide, and another zero could have counted. Its energy hasn't been tested against measurement."], "caution": "Some of these results are doubtful; see the notes after them.", "structure": {"cell": {"a": 6.884, "c": 3.474}, "sites": [["Zr", "3f", 0.4092, 0, 0], ["Ni", "1a", 0, 0, 0], ["Ni", "2d", "1/3", "2/3", 0.5], ["Al", "3g", 0.752, 0, 0.5]], "relaxed_in": "r²SCAN", "starting_structure": "a calculated one from the Materials Project"}, "values": {"unscreened_plasma_energy_of_free_electrons_eV": 2.85, "least_unscreened_plasma_energy_over_polarisations_eV": 1.14, "polarisation_of_plasmon_and_onset": "along c", "lowest_plasmon_eV": 16.43, "interband_onset_eV": null, "reflectance_percent": {"450 nm": 55, "550 nm": 58, "633 nm": 59, "650 nm": 61}, "permittivity_at_633_nm": {"ε1": 0.07, "ε2": 29}, "interband_ε2": {"0.5 eV": 20, "0.75 eV": 36, "1 eV": 33, "1.25 eV": 32, "1.5 eV": 28, "2 eV": 27, "3 eV": 18, "5 eV": 7.8}, "colour_CIELAB": {"L*": 80, "a*": -2, "b*": 2, "C*": 3}, "sunlight_absorbed_by_an_opaque_piece_percent": 42, "daylight_through_a_10_nm_film_percent": 17, "width_of_hyperbolic_range_eV": 0.29, "absorption_of_a_small_sphere_in_water_um2_per_um3": {"400 to 700 nm": 12, "700 to 1350 nm": 3.4}, "mean_interband_ε2_from_800_to_2500_nm": 31}, "ground_state": {"method": "r²SCAN", "program": "dft", "energy_above_hull_meV_per_atom": 0, "magnetic_order": "none"}, "notes_on_the_results": {"notes": ["The free electrons' plasma energy is 2.85 eV (1.1 across c and 4.7 along c). The plasmon is given for light polarised along c, where the crystal conducts best. That polarisation's ε₁ first rises through zero at 0.71 eV, but with an ε₂ of 27 that is too damped to count as a plasmon. The lowest zero that is sharp, or has little loss, is the plasmon at 16.43 eV.", "Up to 8 eV, the mean ε₂ of the transitions between bands has local peaks of 35 at 0.8 eV and 37 at 1.7 eV. For light polarised along c, the ε₂ of the transitions between bands is already over 1 at 0.3 eV, the lowest energy that is looked at, so no onset is given. A clear window, in which it stays under 1 just above the plasmon, is looked for only where the plasmon lies under 5 eV.", "At 633 nm, by axis, ε is 0.53 + 33i across c and −0.84 + 20i along c. Depending on the polarisation, it reflects 61% across c and 54% along c, a contrast of 7 points.", "The absorption of a small sphere of it in water has no strong, clear peak between 0.5 and 5 eV, but rises to 60 μm² per μm³ by 5 eV. The sphere's plasmon needs ε₁ near −3.5 and a small ε₂.", "From 0.3 eV, the lowest energy that is looked at, to 0.59 eV the crystal is hyperbolic: ε₁ is negative for one polarisation and positive for another, and in both larger in size than ε₂. The loss matters least at 0.44 eV, where ε is 59 + 19i across c and −76 + 30i along c. Its upper end is set by the negative ε₁, where ε is −16 + 19i along c.", "Its free electrons move almost only along one direction. Such a metal often opens a gap by a Peierls distortion, which needs a larger cell or less symmetry than the relaxation allows."]}, "run_times": {"this_property": ["r²SCAN single point with independent-particle optics (9 atoms, 637 k-points, 74 empty bands): 25 min on 4 vCPUs (Intel Xeon)."]}}